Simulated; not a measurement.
{"formula": "Ta2Be3Al", "space_group": "P6_3/mmc", "property": "electric field gradients and quadrupole couplings", "method": {"name": "r²SCAN", "program": "dft", "known_error": "In our tests on 74 crystals, 83 quadrupole couplings of various elements lay typically 10% from the measured ones, and within 25% four times in five, though small ones can be far off."}, "notes": ["The gradients are for atoms at rest. Vzz is the tensor's principal value of largest size. A coupling is the size of eQVzz/h, for the isotope's tabulated quadrupole moment Q (Stone, IAEA, INDC(NDS)-0833, 2021).", "Spin–orbit coupling is left out, which can move the gradients at and beside Ta. In our tests it moved some heavy elements' by next to nothing, and Bi's in Bi₂Se₃ by over half."], "caution": "Some of these results are doubtful; see the notes after them.", "structure": {"cell": {"a": 4.752, "c": 7.665}, "sites": [["Ta", "4f", "1/3", "2/3", 0.066], ["Be", "6h", 0.8202, 0.6404, 0.25], ["Al", "2a", 0, 0, 0]], "relaxed_in": "r²SCAN", "starting_structure": "a calculated one from the Alexandria database"}, "values": {"sites": {"Ta": {"Vzz_1e21_V_per_m2": -2.89, "asymmetry": 0.0, "isotope": "181Ta", "quadrupole_coupling_size_MHz": 221, "highest_NQR_line_MHz": 47.4}, "Be": {"Vzz_1e21_V_per_m2": 0.26, "asymmetry": 0.26, "isotope": "9Be", "quadrupole_coupling_size_MHz": 0.336, "highest_NQR_line_MHz": 0.17}, "Al": {"Vzz_1e21_V_per_m2": 2.48, "asymmetry": 0.0, "Vzz_axis": "along c", "isotope": "27Al", "quadrupole_coupling_size_MHz": 8.79, "highest_NQR_line_MHz": 2.64}}}, "ground_state": {"method": "r²SCAN", "program": "dft", "energy_above_hull_meV_per_atom": 0, "magnetic_order": "none"}, "notes_on_the_results": {"notes": ["By Löwdin's projections, Al's p orbital along the axis of Vzz holds 0.59 electrons, and the two across it 0.77 each on average. These counts move charge from anions to cations, so they compare only between sites with like neighbours, and to about 0.03 electron. In our tests an imbalance of under 0.2 electron followed the gradient poorly.", "At Ta and Be, a coarser mesh of k-points may change the gradient by up to a quarter, or by 0.04 × 10²¹ V/m² where it is small."]}, "run_times": {"this_property": ["r²SCAN single point with electric field gradients (12 atoms, 1,764 k-points): 8 s on 16 vCPUs (Intel Xeon).", "r²SCAN single point with electric field gradients (12 atoms, 847 k-points): 11 s on 4 vCPUs (Intel Xeon).", "r²SCAN single point (12 atoms, 847 k-points): 17 s on 4 vCPUs (Intel Xeon).", "Together these used 4.0 vCPU-minutes."]}}